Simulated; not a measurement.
{"formula": "Y8BTe3Se3", "space_group": "R-3m", "property": "electric field gradients and quadrupole couplings", "method": {"name": "r²SCAN+rVV10", "program": "dft", "known_error": "In our tests on 74 crystals, 83 quadrupole couplings of various elements lay typically 10% from the measured ones, and within 25% four times in five, though small ones can be far off."}, "notes": ["The gradients are for atoms at rest. Vzz is the tensor's principal value of largest size. A site's number counts its element's sites in the structure's order.", "Spin–orbit coupling is left out, which can move the gradients at and beside Te. In our tests it moved some heavy elements' by next to nothing, and Bi's in Bi₂Se₃ by over half."], "caution": "Some of these results are doubtful; see the notes after them.", "structure": {"cell": {"a": 8.212, "c": 21.075}, "sites": [["Y", "6c", 0, 0, 0.261], ["Y", "18h", 0.1513, 0.8487, 0.0683], ["B", "3a", 0, 0, 0], ["Te", "9d", 0.5, 0, 0.5], ["Se", "9e", 0.5, 0, 0]], "relaxed_in": "r²SCAN+rVV10", "starting_structure": "a calculated one from the Alexandria database"}, "values": {"sites": {"Y1": {"Vzz_1e21_V_per_m2": 0.63, "asymmetry": 0.0}, "Y2": {"Vzz_1e21_V_per_m2": -3.45, "asymmetry": 0.01}, "B": {"Vzz_1e21_V_per_m2": 0.0}, "Te": {"Vzz_1e21_V_per_m2": 5.25, "asymmetry": 0.02}, "Se": {"Vzz_1e21_V_per_m2": -0.8, "asymmetry": 0.28}}}, "ground_state": {"method": "r²SCAN+rVV10", "program": "dft", "energy_above_hull_meV_per_atom": 79, "magnetic_order": "none"}, "notes_on_the_results": {"notes": ["At B, Vzz is under 0.005 in size, and is counted as zero.", "At Y1, Y2, Te and Se, a coarser mesh of k-points may change the gradient by up to a quarter, or by 0.04 × 10²¹ V/m² where it is small."]}, "run_times": {"this_property": ["r²SCAN+rVV10 single point with electric field gradients, 2 runs (15 atoms): 9 s (6×6×6 k-mesh) and 17 s (448 k-points) on 16 vCPUs (AMD EPYC)."]}}